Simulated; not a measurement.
{"formula": "LaVO4", "space_group": "I4_1/amd", "property": "barrier to an ion's migration", "of": {"ion": "La", "charge": 3, "mechanism": "vacancy", "path": "the easiest"}, "method": {"name": "r²SCAN in a supercell, on paths from nudged elastic bands in the learned potential PET-MAD", "program": "The DFT code, with UPET 0.3.1 and ASE 3.30 for the paths"}, "notes": ["The barrier is the least energy, above the lowest form of one isolated vacancy, at which the hops that were found join into an endless path. The energy to make the vacancy, its binding to other defects, and zero-point motion are left out.", "The supercell has 48 atoms and repeats every 9.9 Å, with the crystal's lattice held. The vacancy is made by removing La³⁺, against a uniform background charge, so no polaron goes with it. A real vacancy may take a lower charge than that.", "The potential's own values and the size corrections come from structures that the learned potential PET-MAD relaxed and DFT didn't. The potential was trained on r²SCAN, and has no notion of charge.", "Each energy has its own size correction, for the strain between the defect and its periodic copies, which the potential finds in a cell of 288 atoms. By a sum over point charges, the charge's interaction with its copies makes the barrier too high by about 2.8 eV divided by the static permittivity, which wasn't calculated.", "The search follows a limited number of forms and hops, and can miss a lower path.", "Fixed settings of the search for hops, unless a run says otherwise: BFGS relaxes the defect's forms to 0.015 eV/Å or for 150 steps, whichever comes first. A band starts with 5 to 9 images between its ends, and has springs of 1 eV/Å² and the improved tangent. FIRE moves it to 0.3 eV/Å or for 25 steps, and then, with its top image climbing and looser limits for the others, to 0.04 eV/Å or for 80 steps. A band that passes a resting place is split there. A top image that hasn't settled is then moved on its own, by BFGS. A hop is given up if its ends relax to other places, if over 0.12 eV/Å is left on its top image, or if an atom jumps over 2.2 Å between images. In a larger cell BFGS relaxes each form and saddle to 0.01 eV/Å or for 110 steps, with a saddle kept from moving along its band. Any band still running 120 minutes into the search is stopped, and so is any relaxation at 180 minutes.", "Fixed settings of DFT's correction of a hop: it takes up to 10 quasi-Newton steps, which start from the potential's force constants and move no atom over 0.2 Å. They end once the next is predicted to change the energy by under 0.02 eV, or 0.06 after the last that is allowed, and that change is added. A saddle whose first forces reach 0.15 eV/Å (rms) is also tested by a step off it, if any step is left.", "The remaining notes are on the crystal's structure and ground state.", "In our tests on thirteen oxides of pentavalent V, the gap in r²SCAN was from 13% narrower than the measured one to 30% wider, and more often wider."], "structure": {"origin_choice": 2, "cell": {"a": 7.468, "c": 6.542}, "sites": [["La", "4a", 0, 0.75, 0.125], ["V", "4b", 0, 0.25, 0.375], ["O", "16h", 0, 0.0731, 0.2087]], "relaxed_in": "r²SCAN", "starting_structure": "a calculated one from the Materials Project"}, "values": {"barrier_eV": 2.01, "path_crosses_the_crystal": "in all three directions", "hops_calculated_in_DFT": [{"between": "two La sites", "length_Å": 4.08, "direction": "along ⟨201⟩", "saddle_above_the_lowest_form_eV": 2.01}], "neighbours_of_the_moving_ion": {"at_the_limiting_saddle": "4 O at 2.19 to 2.39 Å", "nearest_other_atom_there": "O at 3.36 Å", "nearest_O_there_had_they_not_moved": "1.66 to 2.50 Å", "nearest_O_when_it_is_on_its_lattice_site": "8 at 2.47 to 2.55 Å"}, "size_correction_in_the_barrier_eV": -0.07, "by_the_learned_potential_alone": {"barrier_eV": 1.85, "energies_along_the_limiting_hop_without_size_correction_eV": [0.0, 0.27, 0.99, 1.67, 1.92, 1.69, 0.96, 0.23, 0.02], "limiting_hop_bows_by_Å": 0.8}}, "ground_state": {"method": "r²SCAN", "program": "dft", "energy_above_hull_meV_per_atom": 0, "magnetic_order": "none"}, "notes_on_the_results": {"notes": ["On the potential's vacancy and saddle, r²SCAN found forces of 0.18 eV/Å (rms). Relaxing them in r²SCAN moved atoms by up to 0.13 Å. That took 1 step for the vacancy and 1 step for the saddle.", "In the supercell the potential has 1.92 eV for the saddle that limits its own easiest path, and on the same structures, with no atom moved, a second potential, PET-OMat, has 1.72 eV."]}, "run_times": {"this_property": ["The learned potential PET-MAD, relaxations and nudged elastic bands for a vacancy's hops (47 atoms, at least 1 path, minima and saddles relaxed again with 287 atoms): 2.3 min on 16 vCPUs (Intel Xeon).", "The learned potential PET-MAD, finite-difference Hessian to precondition DFT's steps, 2 runs (47 atoms): 31 to 34 s each on 4 vCPUs (Intel Xeon).", "r²SCAN single point, 5 runs (47 atoms, 1 k-point, charged cell): 15 to 17 s each on 4 vCPUs (AMD EPYC), summing to 78 s.", "Together these used 46 vCPU-minutes."]}}